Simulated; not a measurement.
{"what": "the O 1s and Ti 2p XPS lines at a defect", "defect": "O in place of N", "place": "in the electrode's outer plane at interface 1", "stack": "amorphous SiO₂ between TiN(001) electrodes with 1.7 more O per nm²", "series": ["XPS lines: The electrode's outermost N site at interface 1, in a stack of amorphous SiO₂ between TiN(001) electrodes with 1.7 more O per nm², by what takes it", "XPS lines: O in place of N, in a stack of amorphous SiO₂ between TiN(001) electrodes with 1.7 more O per nm², by its depth"], "model": "The clean cell has 266 atoms and an area of 116 Å², with sides of 10.8 and 10.8 Å. It repeats the electrode and the oxide with no vacuum, so it's a shorted capacitor with two interfaces, whose outer planes of metal are 20.8 Å apart. The electrode is 5 atomic planes of rock-salt TiN(001). It has r²SCAN's lattice. The oxide has 2 O atoms beyond its formula for each interface. The learned potential PET-MAD melted the oxide and cooled it over 19 ps to its bulk's density, with springs that kept the electrode whole, the silica fully bonded and the layers from mixing. r²SCAN took the lowest of 2 such stacks, tried 14 local disturbances on it (none of the last round lowered it by over 0.06 eV), and relaxed its atoms and period. It is one model, and a real interface has many structures. A barrier comes from a straight line through the oxide's inner potentials, extended towards the metal, though in a glass they can bend. ", "method": "XPS binding energies by ΔSCF in VASP 6.6.1, with plane waves to 420 eV and PAW potentials, in the meta-GGA r²SCAN, the meta-GGA LAK and the GGA PBEsol, each self-consistent. A binding energy is the total energy with one core electron taken from one atom, less the ground state's, with the atoms held. The valence electrons relax about the hole. The hole is spherical and has no spin, and the other core electrons are frozen, so there are no multiplets, spin–orbit splittings, satellites or widths. The structures were relaxed beforehand in our DFT code's r²SCAN. The runs have the one k-point (¼, ¼, 0), 0.2 eV of Gaussian smearing and no spin. The electron goes to the Fermi level, so the cell stays neutral. The hole's periodic images are removed by this study's own model of a Gaussian charge between grounded plates, with the oxide's calculated optical permittivity. The metal's electrons screen the hole, partly on its own atom, whose gain is counted in the bands within about 1 eV of the Fermi level. Holes are made only in the metal and within about 5.5 Å of it, since in so small a cell a further one and its images can pull the oxide's conduction band down to the Fermi level. The defect has the lowest form that a search found near its site, from starts that were built by rule or proposed by learned potentials. It's named as it was built, and its bonds show what it became. Only a few of the added and near atoms have a hole. Most near ones were picked for a bond to an added atom or for the largest change of their potential in our DFT code, so they aren't typical. The Fermi level sets its charge. Its own images are removed by that model too, with the static permittivity and a charge that is fitted to the far atoms' levels. The PAW files are N, O, Si_GW and Ti_sv. Where mixing didn't settle, a run went on by direct minimisation, and any error from FEXCP is that first try's.", "known_errors": "Against measurements, this study's HSE06 values (r²SCAN's at metals) were off on average by 0.32 eV (28.4%) in 55 shifts of atoms at interfaces or defects (with the right sign in 50 of the 51 of 0.3 eV or more), 0.33 eV (12.1%) in 16 shifts between layers (with the right sign in 16 of the 16 of 0.3 eV or more) and 0.42 eV (42% of a typical shift of 1 eV) in 38 lines counted from another element's or from a metal's Fermi level. Our marks are 25% with nine right signs in ten for each of the first two groups, and 0.5 eV for the third. By those, the first misses. Without GeO₂'s values, whose miss led us to change Ge's PAW file, the first group was 0.29 eV (26.6%) off, and the first misses. 49 more measured values have no calculated one. A measured peak's assignment to a bonding is itself often inferred, and some were measured on another shell, as Ga's and Ge's 3d. Of the shifts in the first two groups, O's 12 were 0.50 eV (32.1%) off. As a test of the frozen core, HSE06's shifts between gas molecules were set against all-electron ΔSCF in PySCF: O 1s was, on average over 15 shifts, 0.02 eV (1%) off; Ti 2p was, in one shift, 0.29 eV (7%) too large. The oxide's binding energies include this model's interface dipole, and are probably too high: against 18 measurements, such stacks' barriers for electrons in our DFT code's HSE06 were 0.8 eV off on average (25%) with oxidised interfaces and 1.3 eV (42%) with stoichiometric ones, mostly too low. In r²SCAN, in two stacks on Ru, a 4 × 4 mesh of k-points lowered the metal's line by 0.12 to 0.13 eV, which can be most of a metal atom's shift, and six of the oxide's by up to 0.06 eV (6% of a shift of 1 eV). In four stacks, twice the area moved eight of the oxide's lines by −0.07 to +0.12 eV. It raised most those whose hole draws part of an electron into the oxide, as happens where the barrier is low. ", "conventions": "A shift is positive where the binding energy is higher, and counts from a layer's mean line in the clean stack: O 1s from that of the amorphous SiO₂ and Ti 2p from that of the electrode. A mean line is that of the layer's regular inner atoms, with their mean initial state and the mean screening of up to three of them. In the oxide they are those 3 to 5.5 Å from the metal, which screens them more than it would a thick film, and so unevenly that this zero is uncertain by a few tenths of an eV. A shift's initial-state part is that of the core's Kohn–Sham level in the ground state, and its final-state part is the rest, which comes from how the hole is screened. Each binding energy is calculated as a difference from the same line in a gas, and put on an absolute scale by the measured O 1s at 539.9 eV in H₂O (as given in Huang, J. Chem. Theory Comput., 20, 7990, 2024) and Ti 2p₃/₂ at 465.4 eV in TiCl₄ (as given in Kahk, Faraday Discuss., 236, 364, 2022). A shift uses no measured value. Bader charges are our DFT code's, in r²SCAN, without the hole. Atoms keep their numbers in the clean stack. A depth counts from the plane that divides two layers, which an interface's own atoms can lie on either side of. Added atoms follow the last. A change is an atom's binding energy with the defect, less its own in the clean stack. Places in Å count from the defect's centre, with z across the layers.", "mean_lines_of_the_clean_stack": [{"line": "Ti 2p", "layer": "electrode", "inner_atoms": 13, "of_which_a_hole_counts_in_the_mean": 1, "shift_eV": "the zero", "Ti 2p₃/₂ binding energy from the Fermi level, eV": {"r²SCAN": 455.09, "LAK": 454.97, "PBEsol": 455.55}, "standard_deviation_of_their_initial_state_shifts_in_PBEsol_eV": 0.05}, {"line": "O 1s", "layer": "amorphous SiO₂", "inner_atoms": 26, "of_which_a_hole_counts_in_the_mean": 3, "shift_eV": "the zero", "O 1s binding energy from the Fermi level, eV": {"r²SCAN": 532.74, "LAK": 532.86, "PBEsol": 532.63}, "standard_deviation_of_their_initial_state_shifts_in_PBEsol_eV": 0.2, "part of the line that is screening by the other layers, in the continuum model, eV": -0.71}], "the_same_atoms_in_the_clean_stack": [{"atom": "Ti95", "place": "2.1 Å into the electrode from the electrode's outer plane at interface 1", "bonds_angstrom": {"N83": 2.059, "N84": 2.09, "N61": 2.11, "N113": 2.126, "N90": 2.138, "N91": 2.16}, "bader_charge": 1.86, "Ti 2p shift, eV": {"r²SCAN": 0.14, "LAK": 0.15, "PBEsol": 0.11}, "parts_of_PBEsol's_shift_eV": {"initial_state": 0.1, "final_state": 0.01}, "Ti 2p₃/₂ binding energy from the Fermi level, eV": {"r²SCAN": 455.24, "LAK": 455.12, "PBEsol": 455.65}}, {"atom": "O263", "place": "2.1 Å into the amorphous SiO₂ from the electrode's outer plane at interface 1", "bonds_angstrom": {"Si160": 1.591, "Ti118": 1.879}, "bond_angles_degrees": [151], "bader_charge": -1.48, "O 1s shift, eV": {"r²SCAN": -1.86, "LAK": -1.89, "PBEsol": -1.76}, "parts_of_PBEsol's_shift_eV": {"initial_state": -0.61, "final_state": -1.15}, "O 1s binding energy from the Fermi level, eV": {"r²SCAN": 530.88, "LAK": 530.97, "PBEsol": 530.87}, "its_gain_of_electrons_with_the_hole_in_r²SCAN": -0.01}], "with_the_defect": [{"place": "in the electrode's outer plane at interface 1", "new_bonds_angstrom": {"Ti95–O267": 2.12, "Ti117–O267": 2.25, "Ti118–O267": 2.29, "Ti124–O267": 2.22, "Ti125–O267": 2.19}, "atoms_with_a_hole": [{"atom": "O267", "which": "added", "place": "in the electrode's outer plane at interface 1", "bonds_angstrom": {"Ti95": 2.121, "Ti125": 2.19, "Ti124": 2.219, "Ti117": 2.25, "Ti118": 2.289}, "bader_charge": -1.4, "O 1s shift, eV": {"r²SCAN": -2.02, "LAK": -2.12, "PBEsol": -1.85}, "parts_of_PBEsol's_shift_eV": {"initial_state": 0.4, "final_state": -2.25}, "O 1s binding energy from the Fermi level, eV": {"r²SCAN": 530.72, "LAK": 530.74, "PBEsol": 530.78}}, {"atom": "Ti95", "which": "bonded to the added O", "place": "2.2 Å into the electrode from the electrode's outer plane at interface 1", "bonds_angstrom": {"N61": 2.06, "N83": 2.07, "N84": 2.092, "O267": 2.121, "N90": 2.141, "N91": 2.154}, "bader_charge": 1.86, "Ti 2p shift, eV": {"r²SCAN": 0.19, "LAK": 0.18, "PBEsol": 0.16}, "parts_of_PBEsol's_shift_eV": {"initial_state": 0.2, "final_state": -0.04}, "Ti 2p₃/₂ binding energy from the Fermi level, eV": {"r²SCAN": 455.28, "LAK": 455.15, "PBEsol": 455.71}, "change_eV": {"r²SCAN": 0.04, "LAK": 0.04, "PBEsol": 0.06}, "parts_of_PBEsol's_change_eV": {"initial_state": 0.1, "final_state": -0.04}}, {"atom": "O263", "which": "3.2 Å from the defect's centre", "place": "2.1 Å into the amorphous SiO₂ from the electrode's outer plane at interface 1", "bonds_angstrom": {"Si160": 1.593, "Ti118": 1.877}, "bond_angles_degrees": [148], "bader_charge": -1.47, "O 1s shift, eV": {"r²SCAN": -1.79, "LAK": -1.83, "PBEsol": -1.69}, "parts_of_PBEsol's_shift_eV": {"initial_state": -0.55, "final_state": -1.14}, "O 1s binding energy from the Fermi level, eV": {"r²SCAN": 530.95, "LAK": 531.03, "PBEsol": 530.93}, "its_gain_of_electrons_with_the_hole_in_r²SCAN": -0.01, "change_eV": {"r²SCAN": 0.07, "LAK": 0.06, "PBEsol": 0.07}, "parts_of_PBEsol's_change_eV": {"initial_state": 0.06, "final_state": 0.01}}], "near_atoms_angstrom": {"O267": [0.0, 0.0, 0.0], "Ti95": [0.05, 0.04, -2.12], "Ti125": [-2.15, -0.39, -0.1], "Ti124": [0.38, -2.18, -0.06], "Ti117": [2.15, 0.6, 0.32], "Ti118": [-0.49, 2.22, 0.28], "N83": [2.08, 0.4, -1.98], "N84": [-0.4, 2.08, -2.02], "N121": [-1.62, -2.45, 0.05], "N90": [0.43, -2.06, -2.04], "N91": [-2.06, -0.4, -2.07], "N114": [-2.48, 1.68, 0.07], "N107": [1.66, 2.51, 0.07], "O208": [1.96, 0.62, 2.22], "N112": [2.44, -1.74, 0.54], "O263": [-0.54, 2.3, 2.16], "Ti87": [1.65, 2.44, -2.06]}, "PBEsol's initial-state changes of the near atoms' lines, with no hole, eV": {"Ti95 2p": 0.1, "Ti125 2p": 0.08, "Ti124 2p": 0.01, "Ti117 2p": 0.04, "Ti118 2p": 0.07, "N83 1s": 0.05, "N84 1s": 0.04, "N121 1s": -0.02, "N90 1s": 0.03, "N91 1s": 0.04, "N114 1s": 0.01, "N107 1s": 0.02, "O208 1s": -0.01, "N112 1s": 0.05, "O263 1s": 0.06, "Ti87 2p": 0.02}}], "agreement_of_the_functionals_on_the_changes": {"margin": 0.1, "all methods": {"on_each_atom's_sign": {"agree": 0, "disagree": 0, "too_close_to_tell": 2}, "on_each_pair's_order": {"agree": 0, "disagree": 0, "too_close_to_tell": 1}}, "LAK against r²SCAN": {"on_each_atom's_sign": {"agree": 0, "disagree": 0, "too_close_to_tell": 2}, "on_each_pair's_order": {"agree": 0, "disagree": 0, "too_close_to_tell": 1}, "mean_difference": -0.005, "mean_absolute_difference_as_percent_of_the_mean_size": null, "mean_absolute_difference_in_changes_between_atoms_as_percent_of_their_mean_size": null}, "PBEsol against r²SCAN": {"on_each_atom's_sign": {"agree": 0, "disagree": 0, "too_close_to_tell": 2}, "on_each_pair's_order": {"agree": 0, "disagree": 0, "too_close_to_tell": 1}, "mean_difference": 0.01, "mean_absolute_difference_as_percent_of_the_mean_size": null, "mean_absolute_difference_in_changes_between_atoms_as_percent_of_their_mean_size": null}}, "median minutes for one hole on 32 CPUs, with each functional starting from the last one's orbitals": {"PBEsol": 11.0, "r²SCAN": 5.8, "LAK": 5.9}, "run_times": ["single points of the ground state in VASP, in PBEsol, then r²SCAN, then LAK, 2 runs (266 atoms): 2,266 to 2,598 s each on 32 vCPUs (AMD EPYC).", "single points with a core hole in VASP, in PBEsol, then r²SCAN, then LAK, 9 runs (266 atoms): 1,004 to 2,036 s each on 32 vCPUs (AMD EPYC, Intel Xeon)."]}